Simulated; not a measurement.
{"fragment": "CH2CNC", "formula": "C3H2N", "face": "RuAl(100)", "about": "Part of a network of reactions for the thermal atomic layer deposition of RuAl on itself. The slab was cut from the crystal at rev-vdW-DF2's lattice (a = 2.993 Å), and is 8.8 Å thick, with its lowest 57% of atoms held and Al outermost. In rev-vdW-DF2 it had the lowest surface energy of 8 endings of 5 low-index faces that aren't polar, each in its smallest cell, at chemical potentials midway between those of the film's equilibria with its two neighbouring solids. In rev-vdW-DF2's tests of this slab with Cl, CO and an adatom, a finer k-mesh than the energies' moved an energy of adsorption by up to 0.02 eV (0.9%), a wider cell (where the site was the same) by 0.02 eV (0.9%), and more held layers by 0.02 eV (1.2%), where the percentages are of those energies' mean size.", "method": "Plane-wave PAW DFT. rev-vdW-DF2 made the structures and vibrations, from starts that learned potentials proposed, and r²SCAN+rVV10, optB88-vdW and RPBE are single points on those structures. optB88-vdW is close kin to rev-vdW-DF2, so their agreement shows little, and RPBE has no dispersion, so it binds large fragments too weakly. A star marks what is adsorbed. Each fragment is alone in its cell on a clean face, where a film that grows is crowded and rough. Energies are electronic, with no zero-point energy unless they say so. The slab is Al48Ru36, with its lowest 48 atoms held, in a cell of 1.07 nm² by 27.5 Å, with a dipole correction. Its k-mesh is 2×2 shifted for structures and 3×3 for energies, which are extrapolated from a Gaussian smearing of 0.2 eV. Each energy had a search for lower electronic states. rev-vdW-DF2's also tested for a magnet, and the other methods have spin only where it found one. Free molecules and solids were relaxed in rev-vdW-DF2 too, in cells and meshes of their own, and each method has one cutoff for them and the slab. Atoms count as bonded within 1.22 times the sum of their covalent radii plus 0.1 Å, and hollows of different stacking aren't told apart. Wavenumbers are with the slab held still, so by the reduced mass the stretch of a bond to one of its atoms is too low, by up to about half where that atom is much the lighter.", "search": "The learned potential PET-MAD relaxed 112 starts, which were made by docking it at random sites. It then tried 64 changes to the lowest. Another learned potential relaxed 144 more starts. DFT relaxed 5 of the proposed structures.", "known_errors": ["Against 9 binding energies of H, O and small molecules on Ru, Rh and Ir, derived from measurements, the mean absolute error was 0.33 eV (29% of the mean size) in rev-vdW-DF2, 0.49 (43%) in r²SCAN+rVV10, 0.33 (29%) in optB88-vdW and 0.29 (25%) in RPBE. In rev-vdW-DF2, all of them were too strong. RPBE's error is mostly that of NH₃ and two alkanes, which it binds too weakly or not at all. In rev-vdW-DF2, 7 differences between them of over 0.2 eV (0.61 on average) were 25% off, and 100% had the right sign. So rev-vdW-DF2 missed our pass mark (0.2 eV and 25%, with differences under 50% off and 85% right in sign). Trends between faces are barely tested. No measured case had a halogen, a precursor or a large ligand, or was on Mo or a compound.", "A random 75 early fragments were searched again, about three times as hard and from another seed. In rev-vdW-DF2 that found a state over 0.1 eV lower (3% of a mean formation energy) in 6 of them, by at most 0.8 eV. The larger ones among them had had about 50 to 65 starts on PET-MAD, where later ones have 112."], "first_starts_that_became_something_else_on_PET-MAD": {"CH2CCN*": 1, "[CH2]1[C]2[N][C]12*": 1}, "formation_energy_eV": {"reaction": "3 CH4(g) + NH3(g) → CH2CNC* + 6.5 H2(g)", "rev-vdW-DF2": 5.3, "r²SCAN+rVV10": 6.09, "optB88-vdW": 5.07, "RPBE": 6.09, "range": "1.02 eV, 18% of their mean size (1.02 eV without RPBE)", "signs": "agree"}, "in_rev-vdW-DF2": {"bonded": "C to 1 Al (×2)", "bonds_to_the_slab_Å": {"C1–Al(s)": [2.06], "C3–Al(s)": [2.09]}, "own_bonds_Å": {"C1–N2": 1.19, "N2–C3": 1.39, "C3–C4": 1.34, "C4–H5": 1.09, "C4–H6": 1.09}, "bader_charge_e": -1.1, "bader_charges_e": {"C1": 0.39, "N2": -1.39, "C3": -0.12, "C4": -0.04, "H5": 0.01, "H6": 0.04}, "work_function_eV": {"clean": 3.36, "with_it": 3.56}, "largest_move_of_a_slab_atom_Å": 0.23, "poses_and_their_eV_above_it_on_the_structures_mesh": [["C to 1 Al (×2)", 0.0], ["C to 1 Al (×2)", 0.02], ["C to 2 Al and 1 Ru; N to 1 Al; C to 1 Al", 0.1]], "structure_Å": "C1 0.00 0.00 2.12; N2 0.91 -0.61 2.60; C3 2.03 -1.36 2.31; C4 2.80 -1.88 3.28; H5 3.68 -2.47 3.02; H6 2.59 -1.74 4.35; Al(s) -0.45 0.30 0.14; Al(s) 2.15 -1.43 0.22"}, "run_times": ["a search for a fragment's poses with the learned potential PET-MAD (90 atoms): 378 s on 16 vCPUs (Intel Xeon).", "relaxations with a learned potential, and not DFT (90 atoms): 12 s on one shared H100.", "rev-vdW-DF2 relaxation of a slab, 6 runs (84 to 90 atoms): 28 to 365 s each on 16 vCPUs (AMD EPYC, Intel Xeon).", "rev-vdW-DF2 single point on a slab, with a search for lower electronic states, 3 runs (84 to 90 atoms): 16 to 263 s each on 16 vCPUs (AMD EPYC).", "r²SCAN+rVV10 single point on a slab, with a search for lower electronic states, 2 runs (84 to 90 atoms): 105 to 383 s each on 16 vCPUs (AMD EPYC, Intel Xeon).", "optB88-vdW single point on a slab, with a search for lower electronic states, 2 runs (84 to 90 atoms): 30 to 67 s each on 16 vCPUs (AMD EPYC, Intel Xeon).", "RPBE single point on a slab, with a search for lower electronic states, 2 runs (84 to 90 atoms): 25 to 74 s each on 16 vCPUs (AMD EPYC, Intel Xeon).", "rev-vdW-DF2 force constants of an adsorbate by finite differences in the DFT code (90 atoms): 771 s on 16 vCPUs (Intel Xeon)."]}